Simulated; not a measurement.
{"formula": "ZnMn2S4", "space_group": "Fd-3m", "property": "vacancy", "of": {"defect": "S vacancy", "charge": 0}, "method": {"name": "r²SCAN supercell, relaxed in a fixed cell", "program": "dft", "known_error": "In 25 pure metals the vacancy's energy was 0.3 eV from the measured one on average and up to 1.1 eV off; no alloy or metallic compound was checked, and of magnetic compounds only two oxides, whose O vacancies were 0.3 and 0.9 eV too high."}, "notes": ["It is in a ferromagnetic supercell of 56 atoms that repeats every 10.1 Å.", "In the compound the chemical potential of S is at most its element's, and wherever it is lower, the vacancy costs less by as much.", "The remaining notes are on the crystal's structure and ground state.", "Without a U, r²SCAN can turn an insulating sulfide or selenide with moments into a metal, as r²SCAN did GaV₄S₈ in our tests, though most such metals had no gap in HSE06 either.", "r²SCAN can give a metal moments that are too large, or that the real one lacks, and can choose the wrong order."], "caution": "The crystal's structure or ground state is in some doubt; see the notes after the results.", "values": {"formation_energy_with_its_atom_put_in_its_element_eV": 1.49, "the_same_with_no_atom_moved_eV": 2.33, "element_as": "orthorhombic S₈ (space group Fddd)", "change_of_net_moment_muB": 2.0}, "structure": {"origin_choice": 2, "cell": {"a": 10.114}, "sites": [["Zn", "8a", 0.125, 0.125, 0.125], ["Mn", "16d", 0.5, 0.5, 0.5], ["S", "32e", 0.2579, 0.2579, 0.2579]], "relaxed_in": "r²SCAN", "starting_structure": "a calculated one from the Materials Project"}, "ground_state": {"method": "r²SCAN", "program": "dft", "energy_above_hull_meV_per_atom": 39, "magnetic_order": "ferromagnetic"}, "notes_on_the_results": {"notes": ["Relaxing moves the nearest atoms: 1 Zn by 0.77 Å outwards; 3 Mn by 0.23 Å outwards. The distances that shorten by 0.4 Å or more, to under 3.6 Å, are 3 S–Zn from 4.22 to 3.54 Å.", "A learned potential (PET-OMat) gave DFT its first guess, and found no other low minimum by pushing the atoms around this vacancy. From the undistorted crystal, DFT reached the same energy.", "The remaining notes are on the crystal's structure and ground state.", "The Mn ions lie on a symmetry axis and, by a rough count from the net moment, may have their d level partly filled, and no run started from a Jahn–Teller distortion that alternates from ion to ion. So r²SCAN could have missed a gap that needs such a distortion, or an order of the orbitals or charges."]}, "run_times": {"this_property": ["The learned potential PET-OMat, relaxations of a supercell with a vacancy (55 atoms, 1 defect position): 46 s on 16 vCPUs (AMD EPYC).", "r²SCAN relaxation in a fixed cell, 3 runs (3×3×3 k-mesh, spin-polarised): from 49 s (55 atoms, 4 steps) to 70 s (55 atoms, 6 steps) on 16 vCPUs (AMD EPYC), summing to 3.1 min.", "r²SCAN single point, 2 runs (14 atoms, spin-polarised): 12 s (108 k-points) and 21 s (8×8×8 k-mesh) on 4 vCPUs (Intel Xeon 6975P-C).", "r²SCAN single point, 2 runs (55 atoms, spin-polarised): 37 s (3×3×3 k-mesh) and 2.2 min (128 k-points) on 16 vCPUs (AMD EPYC).", "Together these used 1.8 vCPU-hours.", "Its runs, timed or not, include those on the perfect crystal, but not any shared ones behind its element's energy."]}}